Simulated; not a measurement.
{"formula": "ZrW2O8", "space_group": "P2_13", "property": "the elastic constants, and the bulk, shear and Young's moduli", "method": {"name": "small strains, starting from the crystal as relaxed in optB86b-vdW", "program": "VASP 6.6.1", "run_in": "optB86b-vdW", "as_run": ["VASP strained the relaxed crystal, in optB86b-vdW."], "in_general": "The cell is strained slightly along each independent direction, its atoms are relaxed, and the elastic constants are read from the stresses, in the ground state's own method and magnetic order. The moduli are Hill's means for a dense polycrystal at 0 K. They say how a perfect crystal gives at first, and nothing of when it yields or breaks. Our DFT code, VASP or ABINIT gives the forces and stresses, and our own scripts fit the constants to them. Outside our DFT code they also relax the atoms, and they correct VASP's stress for its cutoff."}, "notes": ["VASP strained the relaxed crystal, in optB86b-vdW."], "values": {"bulk_modulus_in_GPa": 94, "shear_modulus_in_GPa": 30, "Young's_modulus_in_GPa": 81}, "structure": {"cell": {"a": 9.236}, "sites": [["Zr", "4a", 0.2512, 0.2512, 0.2512], ["W", "4a", 0.592, 0.592, 0.592], ["W", "4a", 0.8505, 0.8505, 0.8505], ["O", "4a", 0.484, 0.484, 0.484], ["O", "4a", 0.7413, 0.7413, 0.7413], ["O", "12b", 0.0375, 0.8069, 0.8175], ["O", "12b", 0.0437, 0.3021, 0.1885]], "relaxed_in": "optB86b-vdW", "starting_structure": "a measured one from the Crystallography Open Database"}, "notes_on_the_results": {"notes": ["Elastic constants in GPa (atoms relaxed under strains of about 1%): C₁₁ = 145, C₁₂ = 68.1, C₄₄ = 25.0.", "A polycrystal, by Hill's mean: bulk modulus 93.7 GPa, shear modulus 29.7 GPa, Young's modulus 80.7 GPa, Poisson's ratio 0.36."]}, "run_times": {"this_calculation": ["The learned potential PET-OMat, finite-difference Hessian to precondition DFT's relaxation, 3 runs (44 atoms): 10 to 28 s each on 4 vCPUs (AMD EPYC), summing to 64 s.", "VASP, optB86b-vdW relaxation in a fixed cell for the elastic constants, 3 runs (44 atoms, 32 k-points): from 8.6 min (2 steps) to 80 min (12 steps) on 32 vCPUs (AMD EPYC), summing to 2.4 h.", "Together these used 76 vCPU-hours."]}}